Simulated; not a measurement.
{"material": "amorphous Si₅₀B₃₀P₂₀ oxide", "nominal_atomic_percent": {"B": 10.17, "O": 66.1, "P": 6.78, "Si": 16.95}, "how_its_cells_were_made": "The learned potential PET-MAD-S 1.6 cooled 6 melts of about 100 atoms (starting temperature 4200 to 4500 K) at 120 K/ps, with its pressure corrected to DFT's, to 45% of their starting temperature, and then to 300 K in a few ps. VASP, in r²SCAN+rVV10 without spin, then relaxed each glass's atoms and volume at 0 K. Springs kept the hot anions from pairing. So fast a quench leaves more disorder than a real glass has, and the composition may really crystallise or unmix.", "cell": "Number 6 of 6. One cell's values scatter about the glass's.", "atoms_in_the_cell": {"B": 9, "O": 65, "P": 7, "Si": 17}, "structure": {"method": "A learned potential's quench, last relaxed in r²SCAN+rVV10 by our DFT code.", "cubic_cell_side_angstrom": 11.298, "positions_angstrom": {"B": [[9.82, 1.55, 0.75], [3.12, 9.75, 6.23], [0.06, 9.6, 2.14], [0.06, 4.47, 9.5], [4.45, 0.19, 3.23], [0.94, 2.23, 1.27], [8.3, 3.22, 1.66], [4.26, 8.16, 7.8], [3.48, 2.24, 4.2]], "O": [[9.87, 5.23, 5.75], [11.16, 1.66, 0.68], [4.48, 1.43, 3.83], [0.92, 3.45, 1.88], [9.12, 2.17, 1.8], [5.32, 4.64, 1.58], [5.62, 4.53, 8.31], [10.14, 9.84, 1.39], [10.38, 8.09, 10.39], [8.39, 4.02, 0.49], [9.24, 6.36, 8.13], [2.59, 10.39, 0.25], [7.99, 4.24, 7.19], [4.45, 5.43, 6.13], [3.02, 4.62, 8.19], [2.4, 10.82, 7.16], [0.47, 0.51, 8.55], [10.36, 5.22, 1.35], [0.8, 10.83, 2.16], [3.34, 11.0, 2.65], [0.09, 3.05, 5.09], [0.53, 0.8, 5.99], [9.18, 5.96, 10.48], [7.43, 3.61, 2.63], [9.44, 8.56, 6.26], [4.74, 0.98, 8.79], [8.44, 9.62, 10.74], [3.64, 8.79, 9.94], [4.42, 10.29, 5.86], [11.11, 7.88, 8.07], [4.95, 9.8, 0.58], [2.13, 1.57, 1.26], [2.24, 9.66, 5.09], [6.65, 8.64, 2.13], [7.29, 6.07, 2.4], [2.16, 1.75, 4.37], [0.72, 8.49, 1.39], [10.56, 3.9, 10.51], [11.25, 9.18, 3.56], [5.61, 10.82, 3.08], [0.24, 5.24, 3.71], [11.28, 10.0, 6.82], [7.08, 11.14, 1.03], [2.1, 7.63, 3.46], [1.6, 5.98, 1.52], [8.42, 7.91, 3.9], [7.68, 6.66, 6.08], [3.2, 8.54, 7.02], [3.68, 3.54, 4.5], [9.12, 0.92, 11.08], [2.03, 2.68, 6.67], [1.11, 5.05, 6.34], [5.45, 8.87, 7.81], [6.94, 2.16, 8.23], [5.94, 4.93, 4.05], [5.83, 3.21, 6.05], [7.01, 0.21, 9.68], [0.63, 3.63, 8.61], [3.27, 8.06, 1.06], [6.93, 9.23, 5.67], [4.33, 6.89, 8.33], [8.89, 7.63, 1.24], [0.47, 7.82, 5.66], [6.54, 11.23, 7.27], [0.22, 5.8, 9.42]], "P": [[10.91, 8.51, 6.73], [6.17, 0.81, 8.52], [3.6, 9.22, 0.03], [1.2, 2.08, 5.52], [9.61, 4.84, 0.05], [0.96, 11.17, 7.34], [6.38, 4.82, 2.55]], "Si": [[1.92, 7.55, 1.85], [11.29, 4.74, 5.21], [9.56, 8.8, 0.31], [6.57, 3.53, 7.47], [0.52, 4.97, 2.13], [1.23, 8.66, 4.38], [10.29, 6.9, 9.29], [4.98, 4.26, 5.17], [7.83, 7.61, 2.42], [1.71, 4.09, 7.5], [4.37, 5.42, 7.77], [7.93, 11.13, 10.96], [8.06, 8.11, 5.45], [2.18, 11.27, 1.57], [8.69, 5.63, 6.82], [5.78, 9.91, 6.62], [6.07, 10.08, 1.71]]}}, "density": {"method": "The volume that VASP's r²SCAN+rVV10 gave after the learned potential's quench.", "known_error": "It was 4% from the measured density (root mean square) in 45 oxide glasses and dense films.", "g_per_cm3": 2.11}, "thermal_conductivity": {"method": "Calculated by the harmonic theory of Allen and Feldman, in r²SCAN+rVV10 without spin, by our plane-wave PAW DFT code. That relaxed the cell's atoms again at its volume, to 0.003 eV/Å, and found its force constants by perturbation theory, at 500 eV and Γ. They were interpolated to 4×4×4 wavevectors, with the long-ranged forces of the Born charges. A mode's diffusivity sums its couplings to the others by the heat flux, and we gave that sum's delta function a Gaussian's standard deviation of 1.7 meV, which is four spacings of the lower half of the modes. The modes have Bose–Einstein statistics, and the structure is frozen at every temperature. Anharmonicity, the long free paths of sound waves, any electrons' heat and a film's interfaces are left out.", "known_error": "It usually reads low, and it failed its check on films. For about 55 bulk oxide glasses at room temperature, it gave a median 0.8 of the measured value, and 0.65 to 1.1 for eight in ten. About a quarter of those were measured as diffusivities, which we multiplied by our own heat capacities. For 19 oxide and nitride films the median was 0.8 too, but that range was 0.5 to 1.6, and it predicted the changes between one laboratory's films no better than assuming none. In–Zn and In–Ga–Zn oxides read 0.45 to 0.75, and no oxide of Hf or Zr could be checked. Other temperatures are nearly unchecked, and the cold values can be much lower still, as Si₃N₄'s was at 100 K.", "at_300_k_w_per_m_k": 0.755, "along_x_y_and_z_at_300_k_w_per_m_k": [0.75, 0.811, 0.704], "by_temperature_w_per_m_k": {"100 K": 0.385, "150 K": 0.523, "200 K": 0.623, "250 K": 0.697, "300 K": 0.755, "400 K": 0.838, "500 K": 0.892, "600 K": 0.929}}, "dielectric_response": {"method": "Perturbation theory in r²SCAN+rVV10 by our DFT code, on a shifted 2×2×2 mesh, with the ions' part from the harmonic modes at Γ. One soft mode can dominate that part in a cell.", "known_error": "These weren't themselves checked against measurements. In 356 oxide cells both constants were a median 2% above those of a method in VASP, whose static constant erred by about 25% against measured oxides. That one was 1.6 to 1.8 times too high for five of nine films with much La or Zr, and only 0.4 to 0.6 of the four highest measured constants, those of Nb₂O₅, SrTa₂O₆, LaLuO₃ and a bismuth borate.", "electronic_dielectric_constant": 2.12, "static_dielectric_constant": 3.89, "mean_born_charges_e": {"B": 2.32, "O": -1.55, "P": 3.47, "Si": 3.26}}, "run_times": ["r²SCAN+rVV10 relaxation, perturbation theory with a field and Allen–Feldman sums in our DFT code (98 atoms): 446 s on 16 vCPUs (AMD EPYC)."]}